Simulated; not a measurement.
{"formula": "LiBa4Sb3O12", "space_group": "Im-3m", "property": "phonon spectrum", "method": {"name": "harmonic phonons by finite displacements in r²SCAN", "program": "The DFT code for the forces and phonopy 4.13 for the interpolation, with our own scripts for the force constants and sums", "known_error": "In our tests of r²SCAN on insulators without moments, the highest optical frequency at Γ, without any longitudinal shift, was typically 1.3% from the measured one (91 crystals) and the entropy at 298 K 1.2% (62), with nine in ten within about 6 and 4%, but one soft polar mode was 30% too low."}, "notes": ["The force constants are from frozen waves at 3 distinct wavevectors, on a superlattice that is at least 14 Å across.", "The LO–TO splitting is from Born charges and ε∞ found by perturbation theory with r²SCAN.", "The optical frequencies at Γ are without the shift of the longitudinal modes.", "The sums over the modes are given whether or not the crystal survives to each temperature, and leave out anharmonicity and thermal expansion.", "An instability between the calculated wavevectors could be missed, as could a weak one to a uniform strain.", "The Debye temperature is that of a Debye spectrum with the same mean frequency, and can lie far from the usual one, which rests on the sound waves.", "The dispersion's lines are in the reciprocal axes of the conventional cell, and run from Γ up to the wave that doubles the primitive cell. A point with * is interpolated, which is least sure for the lowest branches, and can make a real mode imaginary. At ζ = 0 the longitudinal modes have their shift for that direction.", "The values leave out spin–orbit coupling.", "The remaining notes are on the crystal's structure and ground state.", "The gap in r²SCAN is typically 20 to 30% too narrow, by our tests."], "structure": {"cell": {"a": 8.239}, "sites": [["Li", "2a", 0, 0, 0], ["Ba", "8c", 0.25, 0.25, 0.25], ["Sb", "6b", 0, 0.5, 0.5], ["O", "12d", 0.25, 0, 0.5], ["O", "12e", 0.269, 0, 0]], "relaxed_in": "r²SCAN", "starting_structure": "a calculated one from the Materials Project"}, "values": {"has_imaginary_modes": false, "highest_frequency_cm-1": 754, "optical_frequencies_at_gamma_cm-1": [63, 67, 67, 67, 103, 103, 107, 107, 107, 136, 136, 136, 138, 138, 138, 171, 171, 171, 205, 205, 205, 220, 220, 220, 244, 244, 244, 251, 251, 251, 256, 256, 256, 325, 325, 325, 336, 336, 336, 361, 361, 361, 414, 414, 414, 493, 553, 553, 567, 567, 567, 701, 706, 706, 706, 720, 720], "highest_longitudinal_frequency_at_gamma_cm-1": 735, "frequencies_at_zone_boundary_cm-1": {"N": [63, 63, 68, 69, 89, 98, 99, 103, 106, 114, 115, 124, 133, 143, 147, 158, 160, 161, 168, 178, 179, 180, 185, 188, 201, 202, 219, 228, 235, 238, 241, 242, 274, 281, 289, 294, 313, 315, 323, 323, 335, 349, 353, 357, 403, 413, 420, 433, 525, 538, 568, 580, 580, 587, 691, 704, 709, 717, 723, 745], "H": [75, 75, 75, 97, 97, 97, 113, 113, 113, 117, 121, 121, 121, 124, 124, 124, 143, 143, 143, 155, 155, 202, 202, 202, 223, 223, 223, 244, 244, 244, 246, 246, 246, 285, 285, 285, 311, 311, 311, 322, 322, 322, 368, 368, 368, 436, 436, 436, 526, 526, 568, 568, 568, 650, 694, 694, 712, 712, 712, 730]}, "dispersion_cm-1": {"(ζ, 0, 0)": {"ζ = 0": [0, 0, 0, 63, 67, 67, 77, 103, 103, 107, 107, 107, 136, 136, 136, 138, 138, 145, 171, 171, 181, 205, 205, 209, 220, 220, 220, 244, 244, 244, 251, 251, 256, 256, 256, 320, 325, 325, 336, 336, 336, 361, 361, 361, 414, 414, 414, 426, 493, 553, 553, 567, 567, 623, 701, 706, 706, 720, 720, 735], "ζ = 1/2*": [62, 62, 70, 76, 76, 93, 103, 106, 111, 111, 111, 117, 124, 134, 134, 147, 147, 166, 174, 174, 183, 183, 186, 187, 212, 212, 221, 234, 238, 238, 248, 248, 268, 274, 274, 309, 313, 316, 316, 329, 337, 337, 362, 362, 392, 424, 424, 430, 513, 557, 567, 568, 568, 603, 698, 709, 709, 711, 727, 731], "ζ = 1": [75, 75, 75, 97, 97, 97, 113, 113, 113, 117, 121, 121, 121, 124, 124, 124, 143, 143, 143, 155, 155, 202, 202, 202, 223, 223, 223, 244, 244, 244, 246, 246, 246, 285, 285, 285, 311, 311, 311, 322, 322, 322, 368, 368, 368, 436, 436, 436, 526, 526, 568, 568, 568, 650, 694, 694, 712, 712, 712, 730]}, "(ζ, ζ, 0)": {"ζ = 0": [0, 0, 0, 63, 67, 67, 77, 103, 103, 107, 107, 107, 136, 136, 136, 138, 138, 145, 171, 171, 181, 205, 205, 209, 220, 220, 220, 244, 244, 244, 251, 251, 256, 256, 256, 320, 325, 325, 336, 336, 336, 361, 361, 361, 414, 414, 414, 426, 493, 553, 553, 567, 567, 623, 701, 706, 706, 720, 720, 735], "ζ = 1/4*": [42, 48, 64, 68, 73, 76, 92, 104, 104, 106, 109, 112, 133, 143, 144, 147, 151, 151, 171, 173, 181, 194, 201, 204, 207, 210, 214, 234, 236, 238, 248, 249, 254, 271, 276, 312, 319, 321, 330, 331, 344, 350, 352, 359, 409, 414, 417, 430, 505, 556, 560, 568, 570, 607, 699, 703, 708, 719, 722, 740], "ζ = 1/2": [63, 63, 68, 69, 89, 98, 99, 103, 106, 114, 115, 124, 133, 143, 147, 158, 160, 161, 168, 178, 179, 180, 185, 188, 201, 202, 219, 228, 235, 238, 241, 242, 274, 281, 289, 294, 313, 315, 323, 323, 335, 349, 353, 357, 403, 413, 420, 433, 525, 538, 568, 580, 580, 587, 691, 704, 709, 717, 723, 745]}, "(ζ, ζ, ζ)": {"ζ = 0": [0, 0, 0, 63, 67, 67, 77, 103, 103, 107, 107, 107, 136, 136, 136, 138, 138, 145, 171, 171, 181, 205, 205, 209, 220, 220, 220, 244, 244, 244, 251, 251, 256, 256, 256, 320, 325, 325, 336, 336, 336, 361, 361, 361, 414, 414, 414, 426, 493, 553, 553, 567, 567, 623, 701, 706, 706, 720, 720, 735], "ζ = 1/2*": [73, 73, 73, 82, 82, 93, 97, 97, 97, 111, 111, 111, 147, 147, 164, 164, 164, 166, 166, 166, 184, 191, 191, 191, 204, 204, 204, 218, 227, 227, 227, 276, 276, 276, 281, 281, 320, 320, 320, 332, 332, 348, 348, 348, 405, 423, 423, 423, 540, 540, 540, 588, 588, 588, 691, 691, 717, 717, 717, 754], "ζ = 1": [75, 75, 75, 97, 97, 97, 113, 113, 113, 117, 121, 121, 121, 124, 124, 124, 143, 143, 143, 155, 155, 202, 202, 202, 223, 223, 223, 244, 244, 244, 246, 246, 246, 285, 285, 285, 311, 311, 311, 322, 322, 322, 368, 368, 368, 436, 436, 436, 526, 526, 568, 568, 568, 650, 694, 694, 712, 712, 712, 730]}}, "density_of_states": {"bin_width_cm-1": 40, "percent_of_modes": [0, 7, 12, 10, 11, 10, 6, 7, 9, 2, 6, 0, 1, 3, 5, 1, 0, 7, 3]}, "mean_frequency_cm-1": 300, "mean_frequency_by_element_cm-1": {"Li": 220, "Ba": 107, "Sb": 234, "O": 388}, "debye_temperature_of_the_mean_frequency_K": 576, "widest_gap_cm-1": 57, "branch_groups": [{"branches": 48, "range_cm-1": [0, 436], "kinetic_energy_percent": {"O": 51, "Ba": 25, "Sb": 18}}, {"branches": 6, "range_cm-1": [493, 650], "kinetic_energy_percent": {"O": 98}}, {"branches": 6, "range_cm-1": [691, 754], "kinetic_energy_percent": {"O": 91}}], "zero_point_energy_meV_per_atom": 55.9, "vibrational_free_energy_meV_per_atom": {"50 K": 56, "100 K": 53, "200 K": 41, "298 K": 21, "600 K": -81, "1000 K": -272}, "vibrational_entropy_J_per_K_mol_atoms": {"50 K": 1.9, "100 K": 6.8, "200 K": 16.4, "298 K": 23.9, "600 K": 39.4, "1000 K": 51.7}, "isochoric_heat_capacity_J_per_K_mol_atoms": {"50 K": 4.2, "100 K": 10.3, "200 K": 17.2, "298 K": 20.4, "600 K": 23.5, "1000 K": 24.4}, "isochoric_specific_heat_at_298_K_J_per_g_K": 0.366, "mean_on_site_force_constant_N_per_m": {"Li": 22, "Ba": 111, "Sb": 552, "O": 176}, "rms_displacement_along_one_axis_at_298_K_Å": {"Li": 0.187, "Ba": 0.081, "Sb": 0.055, "O": 0.09}, "rms_displacement_along_one_axis_at_0_K_Å": {"Li": 0.112, "Ba": 0.036, "Sb": 0.028, "O": 0.06}}, "ground_state": {"method": "r²SCAN", "program": "dft", "energy_above_hull_meV_per_atom": 0, "magnetic_order": "none"}, "notes_on_the_results": {"notes": ["The zone's boundary is listed only where a wave doubles the cell. The softest mode there has 87% of its kinetic energy on Ba, and moves the atoms mostly across the wavevector. Li moves furthest."]}, "run_times": {"this_property": ["r²SCAN single point (20 atoms, 128 k-points): 19 s on 4 vCPUs (AMD EPYC).", "r²SCAN single point, 19 runs: from 14 s (20 atoms, 128 k-points) to 45 s (40 atoms, 64 k-points) on 16 vCPUs (AMD EPYC), summing to 9.4 min.", "r²SCAN DFPT permittivity and Born charges with their ground state (20 atoms, 4×4×4 k-mesh, further k-points of its own for the field's response): 17 s on 16 vCPUs (AMD EPYC).", "phonopy, phonon spectrum and thermal properties from given force constants (20 atoms): 3 s on 4 vCPUs (AMD EPYC).", "phonopy, phonon density of states from given force constants (20 atoms): 2 s on 4 vCPUs (AMD EPYC).", "phonopy, phonon dispersion from given force constants (20 atoms): 2 s on 4 vCPUs (AMD EPYC).", "Together these used 2.6 vCPU-hours."]}}